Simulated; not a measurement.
{"subject": "Segregation of Sb in place of Si to the Σ9 (221)[1-10] symmetric tilt boundary of CoSi2 (fluorite)", "series": ["Guests in place of Si at the Σ9 (221)[1-10] symmetric tilt boundary of CoSi2 (fluorite), in which the guest changes", "Sb in place of Si at the grain boundaries of CoSi2 (fluorite), in which the boundary changes"], "method": "Plane-wave PAW r²SCAN, at a cutoff of 510 eV, with no spin–orbit coupling, zero-point energy or entropy. The periodic cell has 252 sites and one guest for every 1.27 nm² of the boundary, 11.3 Å from its images. Its size is fixed, and its second boundary, whose atoms are held, is 12.5 Å away. The learned potential PET-MAD proposed forms at the boundary from 55 starts. r²SCAN relaxed 7 of those forms, mostly the likeliest to be lowest. The perfect crystal, in a cell of 96 sites, was searched likewise. Throughout, the perfect crystal included, the guest replaces one Si atom. It may prefer another sort of site, which isn't compared here. A guest beside a vacancy wasn't tried, and a large one may lie lower there. Relaxations ran to 0.015 eV/Å, looser than the program's default, on 4 k-points with a Gaussian smearing of 0.25 eV. Each energy is a single point on 20 k-points, at a smearing of 0.15 eV, with a search for lower electronic states, extrapolated to no smearing. In those the program solves a few k-points and interpolates to the rest, which isn't its default, and the search's trials take a coarser mesh. The other cells' meshes are about as dense. The other methods are such single points on r²SCAN's lowest structures, scaled to their own volume of CoSi2: PBEsol (390 eV, lengths × 0.9993) and RPBE (390 eV, lengths × 1.0144). Neighbours are an element's atoms up to 1.25 times as far as its nearest. A segregation energy is a form's energy less that of the guest's lowest form in the perfect crystal, so a negative one means that the boundary binds it. Whether the guest would dissolve or precipitate isn't tested.", "known_errors": "In our tests on 6 cases in conducting compounds, twice the area moved the lowest segregation energy by 0.03 eV on average (3% of the mean size, and at most 0.05 eV), and the change in the work of separation by 0.02 eV on average (2% of the mean size, and at most 0.03 eV). Harder searches on other potentials found a form over 0.05 eV lower, in the bulk or at the boundary, in 1 of 20 random cases, and on the faces in 1 of 20. The wider cells were of NiAl, RuAl and TiN, the searches were in those, ZrN and TaN, and neither had a silicide or an antisite. ", "lab_check": "Too few measurements could be compared to pass or fail our segregation energies in conducting compounds. Against the only one, a loosely measured free energy in NiAl, r²SCAN bound the guest too strongly, by 438% of the measured size.", "clean_boundary": {"method": "r²SCAN", "crystal": "fluorite", "sigma": 9, "disorientation_deg": 38.94, "energy_J_m2": 0.974, "excess_volume_A": 0.09, "work_of_separation_J_m2": 2.75, "roomiest_hole_radius_A": 2.41, "roomiest_hole_radius_in_the_bulk_A": 2.3, "repeat_in_coincidence_cells": 1, "found_by": "A search of 718 trials on interatomic potentials, ranked by the learned PET-MAD, varied the grains' slide, the boundary's number of atoms and its repeat, at the crystal's composition. r²SCAN relaxed the lowest candidates, and this is the lowest of those that ended soundly, or the simplest that ties with it. Another form lies within 3% of its energy."}, "in_the_perfect_crystal": [{"form": "in place of Si", "r²SCAN": {"site_without_the_guest": {"neighbours": "4 Co at a mean 2.30 Å and 6 Si at a mean 2.66 Å", "Voronoi_volume_A3": 13.5}, "guest_to_neighbours_A": {"Co": [2.4, 2.4, 2.4, 2.4], "Si": [2.75, 2.75, 2.75, 2.75, 2.75, 2.75]}, "guest_Voronoi_volume_A3": 15.0, "largest_move_of_the_host_A": 0.1, "guest_Bader_charge_e": 0.32}}], "at_the_boundary": [{"form": "in place of Si, 0.8 Å from the plane (the roomiest site)", "such_places_per_nm2": 4.72, "r²SCAN": {"site_without_the_guest": {"neighbours": "4 Co at a mean 2.36 Å and 6 Si at a mean 2.69 Å", "Voronoi_volume_A3": 14.7}, "guest_to_neighbours_A": {"Co": [2.45, 2.45, 2.45, 2.5], "Si": [2.71, 2.76, 2.77, 2.79, 2.9, 2.9, 3.1]}, "guest_Voronoi_volume_A3": 16.5, "largest_move_of_the_host_A": 0.19, "guest_Bader_charge_e": 0.36, "segregation_energy_eV": -0.63}}, {"form": "in place of Si, 0.2 Å from the plane", "such_places_per_nm2": 4.72, "r²SCAN": {"site_without_the_guest": {"neighbours": "3 Co at a mean 2.24 Å and 4 Si at a mean 2.53 Å", "Voronoi_volume_A3": 14.2}, "guest_to_neighbours_A": {"Co": [2.37, 2.41, 2.41], "Si": [2.45, 2.77, 2.77, 2.79]}, "guest_Voronoi_volume_A3": 16.4, "largest_move_of_the_host_A": 0.32, "guest_Bader_charge_e": 0.21, "segregation_energy_eV": -0.23}}, {"form": "in place of Si, 2.0 Å from the plane", "such_places_per_nm2": 4.72, "r²SCAN": {"site_without_the_guest": {"neighbours": "3 Co at a mean 2.24 Å and 5 Si at a mean 2.55 Å", "Voronoi_volume_A3": 13.9}, "guest_off_that_site_A": 0.35, "guest_to_neighbours_A": {"Co": [2.41, 2.44, 2.44], "Si": [2.5, 2.68, 2.81, 2.81, 2.84]}, "guest_Voronoi_volume_A3": 17.3, "largest_move_of_the_host_A": 0.46, "guest_Bader_charge_e": 0.09, "segregation_energy_eV": -0.14}}, {"form": "in place of Si, 2.8 Å from the plane", "such_places_per_nm2": 4.72, "r²SCAN": {"site_without_the_guest": {"neighbours": "4 Co at a mean 2.27 Å and 6 Si at a mean 2.69 Å", "Voronoi_volume_A3": 13.5}, "guest_to_neighbours_A": {"Co": [2.36, 2.38, 2.38, 2.41], "Si": [2.71, 2.75, 2.76, 2.76, 2.86, 2.86]}, "guest_Voronoi_volume_A3": 15.2, "largest_move_of_the_host_A": 0.17, "guest_Bader_charge_e": 0.37, "segregation_energy_eV": 0.05}}, {"form": "in place of Si, 2.7 Å from the plane", "such_places_per_nm2": 4.72, "r²SCAN": {"site_without_the_guest": {"neighbours": "4 Co at a mean 2.32 Å and 6 Si at a mean 2.62 Å", "Voronoi_volume_A3": 13.1}, "guest_to_neighbours_A": {"Co": [2.37, 2.43, 2.45, 2.46], "Si": [2.72, 2.72, 2.74, 2.74, 2.74, 2.77]}, "guest_Voronoi_volume_A3": 14.8, "largest_move_of_the_host_A": 0.16, "guest_Bader_charge_e": 0.27, "segregation_energy_eV": 0.11}}, {"form": "in place of Si, 3.6 Å from the plane", "such_places_per_nm2": 4.72, "r²SCAN": {"site_without_the_guest": {"neighbours": "4 Co at a mean 2.32 Å and 6 Si at a mean 2.61 Å", "Voronoi_volume_A3": 13.1}, "guest_to_neighbours_A": {"Co": [2.39, 2.41, 2.41, 2.45], "Si": [2.67, 2.67, 2.72, 2.75, 2.78, 2.79]}, "guest_Voronoi_volume_A3": 15.0, "largest_move_of_the_host_A": 0.2, "guest_Bader_charge_e": 0.3, "segregation_energy_eV": 0.23}}, {"form": "in place of Si, 1.1 Å from the plane (the tightest site)", "such_places_per_nm2": 4.72, "r²SCAN": {"site_without_the_guest": {"neighbours": "4 Co at a mean 2.22 Å and 5 Si at a mean 2.61 Å", "Voronoi_volume_A3": 12.9}, "guest_to_neighbours_A": {"Co": [2.31, 2.35, 2.35, 2.41], "Si": [2.65, 2.74, 2.74, 2.77, 2.78]}, "guest_Voronoi_volume_A3": 15.0, "largest_move_of_the_host_A": 0.18, "guest_Bader_charge_e": 0.24, "segregation_energy_eV": 0.6}}], "lowest_form": {"segregation_energy_eV": {"r²SCAN": -0.63, "PBEsol": -0.63, "RPBE": -0.6}, "agreement": "The methods agree on the sign. In r²SCAN, PBEsol and RPBE the boundary binds the guest. They span 0.03 eV, or 5% of the largest."}, "cohesion": {"method": "The cell is parted at the weakest cut that was found for the clean boundary (others may be as weak) by 13 Å of vacuum, with a dipole correction, and relaxed. The change in the work of separation is the guest's energy on the faces less that in its lowest form at the boundary (Rice and Wang's measure), so a positive one strengthens it and a negative one embrittles it. This is ideal brittle parting, with no plasticity, and it matters only as far as the guest gathers there. r²SCAN relaxed 4 of the potential's forms on the faces.", "lab_check": "Too few measurements could be compared to pass or fail our changes to cohesion in conducting compounds. r²SCAN had the right sign for 0 of 2 guests that mechanical tests find to strengthen NiAl's boundaries, or for 2 of 2 with the guest left where the cut finds it. No other compound was checked.", "with_the_guest_in_its_lowest_form_on_or_just_under_either_face": {"form": "in place of Si, 0.6 Å beyond the outermost plane of a face that ends in Co and Si", "r²SCAN": {"site_without_the_guest": {"neighbours": "3 Co at a mean 2.28 Å and 3 Si at a mean 2.57 Å"}, "guest_off_that_site_A": 0.59, "guest_to_neighbours_A": {"Co": [2.49, 2.56, 2.56], "Si": [2.9, 2.9, 2.93]}, "largest_move_of_the_host_A": 0.07, "guest_Bader_charge_e": 0.19, "change_in_work_function_eV": -0.13, "segregation_energy_eV": -2.31}, "change_in_work_of_separation_eV_per_guest": {"r²SCAN": -1.69, "PBEsol": -1.55, "RPBE": -1.58}, "at_this_coverage": {"r²SCAN": {"J_m2": -0.21, "percent_of_the_clean_work": -7.7}}, "agreement": "The methods agree on the sign. In r²SCAN, PBEsol and RPBE it lowers the work of separation of the boundary. They span 0.14 eV, or 8% of the largest."}, "with_the_guest_left_where_that_cut_finds_it": {"form": "in place of Si, in the outermost plane of a face that ends in Co and Si", "r²SCAN": {"site_without_the_guest": {"neighbours": "3 Co at a mean 2.27 Å and 4 Si at a mean 2.62 Å"}, "guest_off_that_site_A": 0.86, "guest_to_neighbours_A": {"Co": [2.53, 2.53, 2.77], "Si": [2.65, 2.9, 3.29, 3.29]}, "largest_move_of_the_host_A": 0.13, "guest_Bader_charge_e": 0.11, "change_in_work_function_eV": -0.05, "segregation_energy_eV": -2.08}, "change_in_work_of_separation_eV_per_guest": {"r²SCAN": -1.46, "PBEsol": -1.34, "RPBE": -1.38}, "at_this_coverage": {"r²SCAN": {"J_m2": -0.18, "percent_of_the_clean_work": -6.7}}, "agreement": "The methods agree on the sign. In r²SCAN, PBEsol and RPBE it lowers the work of this parting, which isn't the easiest. They span 0.12 eV, or 8% of the largest."}}, "structure": {"about": "The lowest form at the boundary, relaxed in r²SCAN, in Å, from the guest outwards. The boundary is normal to z.", "cell": [[11.276, 0.0, 0.0], [0.0, 11.276, 0.0], [0.0, 0.0, 24.979]], "atoms": "Sb 0.00 0.00 0.00; Co 1.91 -1.52 0.22; Co -1.91 -1.52 0.22; Co 0.00 0.39 -2.42; Co 0.00 1.03 2.28; Si 0.00 2.36 -1.33; Si -1.92 -0.16 1.98; Si 1.93 -0.16 1.98; Si 0.00 -2.73 0.58; Si 1.91 -0.91 -1.99; Si -1.91 -0.91 -1.99; Si 0.01 2.92 1.03; Si 0.00 -0.90 3.56; Si 1.90 1.63 -2.82; Si -1.90 1.63 -2.82; Si 3.77 -0.16 0.00; Si -3.77 -0.16 0.00; Si -1.89 2.26 2.69; Si 1.89 2.26 2.69; Si -1.88 -3.37 -1.08; Si 1.88 -3.37 -1.08; Si 0.00 -1.52 -3.73; Co -1.88 -2.19 2.94; Co 1.88 -2.19 2.94; Co 1.90 3.51 -1.37; Co -1.90 3.51 -1.37; Co 3.76 0.35 -2.31; Co -3.76 0.35 -2.31; Si 0.00 -3.44 2.81; Co -3.76 1.02 2.18; Co 3.77 1.02 2.18; Si 3.76 2.23 -1.21; Si -3.76 2.23 -1.21; Co 0.00 -4.62 -0.57; Si -3.78 -2.68 0.56; Si 3.78 -2.68 0.56; Co 1.88 -2.79 -3.29; Co -1.88 -2.79 -3.28; Co -1.87 4.10 1.37; Co 1.88 4.10 1.37; Si -0.01 0.98 -4.62; Si 0.00 1.62 4.48; Si -3.77 2.93 1.04; Si 3.78 2.93 1.04; Si 0.00 -4.01 -2.83; Si 0.00 4.81 -1.95; Si -3.78 -0.89 3.54; Si 3.78 -0.89 3.54; Si 3.76 -1.52 -3.71; Si -3.76 -1.52 -3.71; Si 0.00 5.44 1.61; Co 0.00 -0.31 5.71; Si 1.88 -1.56 5.23; Si -1.88 -1.56 5.23; Co 1.88 2.24 -5.00; Co -1.90 2.24 -5.00; Si -3.75 -3.44 2.79; Si 3.76 -3.44 2.79; Si 1.88 4.12 -3.66; Si -1.89 4.12 -3.65; Si -1.88 5.51 -0.29; Si 1.89 5.51 -0.29; Co 5.64 -1.49 0.19; Si -5.63 -0.13 1.88; Co 1.89 2.85 4.89; Co -1.89 2.85 4.89; Co -3.76 -4.61 -0.56; Co 3.76 -4.61 -0.56; Si 3.75 0.96 -4.57; Si -3.77 0.96 -4.57; Co -0.01 -0.90 -5.95; Si 5.64 -0.90 -1.96; Si -3.76 1.61 4.43; Si 3.76 1.61 4.43; Si 1.87 -2.15 -5.48; Si 3.76 -4.01 -2.82; Si -3.76 -4.01 -2.82; Si -1.89 -2.15 -5.48; Si -1.88 4.72 3.53; Si 1.88 4.72 3.53; Si 1.88 -4.05 4.38; Si -1.88 -4.05 4.38; Si 3.77 4.79 -1.94; Si -3.77 4.79 -1.94; Si -0.01 3.49 -5.44; Si 5.64 1.62 -2.78; Si 1.88 0.96 6.20; Si -1.89 0.96 6.20; Co 0.00 -5.32 3.90; Si 1.87 0.37 -6.35; Si -1.89 0.37 -6.35; Si -5.64 2.26 2.69; Si -5.64 -3.37 -1.08; Co -5.64 -2.18 2.89; Si 0.00 4.11 5.31; Co 5.64 3.49 -1.32; Co -0.01 5.36 -4.12; Si -3.75 5.45 1.61; Si 3.75 5.45 1.61; Si 1.88 -4.66 -4.61; Si -1.89 -4.66 -4.61; Co 3.76 -0.31 5.69; Co -3.77 -0.31 5.69; Co 3.75 -0.89 -5.93; Co -3.77 -0.89 -5.93; Co 5.64 -2.78 -3.28; Co -5.63 4.13 1.40; Si -0.01 -2.18 7.03; Si 3.76 3.49 -5.44; Si -3.77 3.49 -5.44; Co -3.76 -5.31 3.90; Co 3.76 -5.31 3.90; Co 1.87 -3.43 6.57; Co -1.88 -3.43 6.57; Si 3.76 4.11 5.31; Si -3.76 4.11 5.31; Co 3.76 5.36 -4.11; Co -3.77 5.36 -4.11; Si 0.00 -4.70 6.15; Si -0.01 -2.77 -7.29; Co 5.63 2.23 -4.97; Si 5.64 -1.56 5.22; Si 5.63 4.11 -3.63; Si -5.64 5.52 -0.27; Si -0.01 0.36 7.92; Si 1.87 2.85 -7.21; Co 5.64 2.85 4.88; Si -1.89 2.85 -7.21; Si 1.88 3.48 7.08; Si -1.89 3.48 7.08; Co 1.87 -4.01 -6.82; Si -0.01 -0.28 -8.13; Co -1.89 -4.01 -6.82; Si 5.63 -2.15 -5.48; Si -5.64 4.72 3.55; Si 5.64 -4.04 4.37; Si -0.01 -5.27 -6.33; Si 3.75 -2.18 7.03; Si -3.76 -2.18 7.03; Si 5.63 0.96 6.20; Si 5.63 0.37 -6.34; Si 3.76 -4.69 6.15; Si -3.76 -4.69 6.15; Si 5.63 -4.65 -4.61; Si 3.75 -2.76 -7.29; Si -3.77 -2.76 -7.29; Co -0.01 4.12 -7.63; Si 3.75 0.35 7.91; Co 1.87 1.61 8.41; Si -3.77 0.35 7.91; Co -1.89 1.61 8.41; Co 1.87 0.98 -8.59; Co -1.89 0.98 -8.59; Co -0.01 4.73 7.53; Si 3.75 -0.28 -8.13; Si -3.77 -0.28 -8.12; Si 3.75 -5.27 -6.32; Si -3.77 -5.27 -6.32; Si -0.01 2.23 -8.95; Co 5.63 -3.43 6.56; Si -0.01 2.86 8.88; Co -0.01 -1.53 9.22; Si 1.87 -2.80 8.79; Si -1.89 -2.80 8.79; Co 3.75 4.12 -7.63; Co -3.77 4.12 -7.63; Si 5.63 2.85 -7.20; Co 3.75 4.74 7.53; Co -3.77 4.74 7.53; Si 5.63 3.48 7.07; Co 5.63 -4.01 -6.82; Si 1.87 -5.28 7.94; Si -1.89 -5.28 7.94; Si 1.87 -3.44 -8.99; Si -1.89 -3.44 -8.99; Co -0.01 -2.15 -9.60; Si 1.87 -0.30 9.67; Si -1.89 -0.30 9.67; Si 1.87 5.35 -8.08; Si -1.89 5.35 -8.08; Si 1.87 -0.89 -9.70; Si -1.89 -0.89 -9.70; Si 3.75 2.23 -8.95; Si -3.77 2.23 -8.95; Si 3.75 2.87 8.88; Si -3.77 2.87 8.88; Co 3.75 -1.53 9.21; Co -3.77 -1.53 9.21; Co 5.63 1.61 8.41; Co 5.63 0.98 -8.59; Co 3.75 -2.15 -9.60; Co -3.77 -2.15 -9.60; Si 5.63 -2.80 8.78; Si -0.01 4.70 -9.82; Si 1.87 2.19 10.57; Si -1.89 2.19 10.57; Si 5.63 -5.27 7.93; Si -0.01 -3.42 10.54; Si -0.01 5.35 9.71; Si 1.87 1.50 -10.88; Si -1.89 1.50 -10.88; Si 5.63 -3.44 -8.99; Si 5.63 -0.30 9.67; Si 5.63 5.35 -8.08; Si 5.62 -0.89 -9.70; Co 1.87 -4.66 10.18; Co -1.89 -4.66 10.18; Si -0.01 -4.19 -10.62; Si -0.01 -0.93 11.41; Co -0.01 2.83 -11.10; Si 3.75 4.70 -9.82; Si -3.77 4.70 -9.82; Si 3.75 -3.41 10.54; Si -3.77 -3.41 10.54; Si 3.75 5.35 9.71; Co -0.01 3.49 11.18; Si -3.77 5.35 9.71; Co 1.87 -5.34 -10.34; Co -1.89 -5.34 -10.34; Si 3.75 -4.19 -10.62; Si -3.77 -4.19 -10.62; Si 3.75 -0.93 11.41; Si -3.77 -0.93 11.41; Co 3.75 2.83 -11.10; Co -3.77 2.83 -11.10; Co 1.87 0.30 11.93; Co -1.89 0.30 11.93; Si 5.63 2.19 10.57; Si 1.87 -1.63 -11.94; Si -1.89 -1.63 -11.94; Si 1.87 4.01 -11.45; Si -1.89 4.01 -11.45; Si -0.01 1.45 12.21; Co 3.75 3.49 11.18; Co -3.77 3.49 11.18; Si 5.62 1.50 -10.88; Si 1.87 4.75 11.29; Si -1.89 4.75 11.29; Co 5.63 -4.66 10.18; Co -0.01 -2.81 -12.29; Si 3.75 1.45 12.21; Si -3.77 1.45 12.21; Co 5.62 -5.34 -10.34; Co 3.75 -2.81 -12.29; Co -3.77 -2.81 -12.29; Co 5.62 0.30 11.93; Si 1.87 -4.14 12.47; Si -1.89 -4.14 12.47; Si 5.62 -1.63 -11.94; Si 5.62 4.01 -11.45; Si 5.62 4.75 11.29; Si 5.62 -4.14 12.47"}, "run_times": ["relaxations with the learned potential PET-MAD, which propose the guest's sites, 3 runs (96 to 252 atoms): 59 to 585 s each on 16 vCPUs (AMD EPYC, Intel Xeon).", "r²SCAN relaxation, 2 runs (96 atoms): 70 to 274 s each on 8 vCPUs (AMD EPYC, Intel Xeon).", "r²SCAN single point, with a search for lower electronic states, in the DFT code, 2 runs (96 atoms): 396 to 477 s each on 8 vCPUs (AMD EPYC).", "PBEsol stresses of the perfect crystal, for its lattice, in the DFT code (3 atoms): 6 s on 16 vCPUs (AMD EPYC).", "PBEsol single point, with a search for lower electronic states, in the DFT code, 2 runs (96 atoms): 176 to 324 s each on 8 vCPUs (AMD EPYC, Intel Xeon).", "RPBE stresses of the perfect crystal, for its lattice, in the DFT code (3 atoms): 6 s on 16 vCPUs (AMD EPYC).", "RPBE single point, with a search for lower electronic states, in the DFT code, 2 runs (96 atoms): 163 to 183 s each on 8 vCPUs (AMD EPYC).", "r²SCAN relaxation (252 atoms): 13 s on one H200.", "r²SCAN relaxation, 9 runs (252 atoms): 13 to 25 s each on one H100.", "r²SCAN relaxation, 6 runs (252 atoms): 236 to 959 s each on 16 vCPUs (AMD EPYC, Intel Xeon).", "r²SCAN single point, with a search for lower electronic states, in the DFT code, 2 runs (252 atoms): 66 to 96 s each on one H200.", "r²SCAN single point, with a search for lower electronic states, in the DFT code, 7 runs (252 atoms): 868 to 3,590 s each on 32 vCPUs (AMD EPYC, Intel Xeon).", "PBEsol single point, with a search for lower electronic states, in the DFT code, 3 runs (252 atoms): 34 to 45 s each on one H100.", "PBEsol single point, with a search for lower electronic states, in the DFT code, 2 runs (252 atoms): 31 to 41 s each on one H200.", "RPBE single point, with a search for lower electronic states, in the DFT code, 3 runs (252 atoms): 41 to 50 s each on one H100.", "RPBE single point, with a search for lower electronic states, in the DFT code, 2 runs (252 atoms): 40 to 48 s each on one H200.", "r²SCAN single point, with a search for lower electronic states, in the DFT code, 3 runs (252 atoms): 110 to 119 s each on one H100."]}